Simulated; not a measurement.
{"formula": "Ca3Si2O7", "space_group": "Ima2", "property": "second-order optical susceptibility", "method": {"name": "r²SCAN perturbation theory to third order, for the electrons at low frequency with the ions held", "program": "The DFT code, with our own scripts for the figures over directions", "known_error": "In our tests on 17 crystals with gaps over 1.5 eV in r²SCAN, a main entry was typically 15% from the one measured with infrared light and at worst 3 times it, in NaNO₂, and small entries were far rougher."}, "notes": ["The response has local fields but no excitons, and keeps r²SCAN's own gap, which is about 5.4 eV on its k-mesh, though a mesh can miss the band edges.", "d is half of χ⁽²⁾, in Voigt's notation with x, y and z along a, b and c. Symmetry, and Kleinman's at low frequency, gives the entries that aren't listed, and all change sign in the inverted crystal.", "A powder's d is Kurtz and Perry's root mean square over orientations, which ignores phase matching. The largest d is a size, without its sign.", "Miller's ratio is the powder's d over the cube of the mean linear susceptibility.", "The remaining notes are on the crystal's structure and ground state.", "The gap in r²SCAN is typically 20 to 30% too narrow, by our tests."], "values": {"powder_d_pm_per_V": 0.21, "largest_d_with_pump_and_harmonic_polarised_alike_pm_per_V": 0.46, "light_polarised_for_that_d": "along c", "d_pm_per_V": {"d33": 0.46, "d32": -0.17, "d31": -0.16}, "refractive_indices_for_light_polarised": {"along a": 1.678, "along b": 1.675, "along c": 1.674}, "miller_ratio_pm_per_V": 0.036}, "measured": ["Measured: refractive index 1.65 (kilchoanite, at 589 nm, greatest principal value).", "Measured: refractive index 1.648 (kilchoanite, at 589 nm, middle principal value)."], "structure": {"cell": {"a": 21.97, "b": 5.084, "c": 11.436}, "sites": [["Ca", "4a", 0, 0, 0], ["Ca", "4b", 0.25, 0.0011, 0.2984], ["Ca", "8c", 0.1043, 0.5031, 0.23], ["Ca", "8c", 0.1682, 0.5032, 0.5231], ["Si", "4a", 0, 0, 0.2527], ["Si", "4b", 0.25, 0.5728, 0.1092], ["Si", "8c", 0.1004, 0.0588, 0.4204], ["O", "4b", 0.25, 0.2473, 0.6095], ["O", "4b", 0.25, 0.7078, 0.9779], ["O", "8c", 0.041, 0.1878, 0.3429], ["O", "8c", 0.0419, 0.6788, 0.6716], ["O", "8c", 0.0917, 0.1931, 0.5476], ["O", "8c", 0.0962, 0.7426, 0.4156], ["O", "8c", 0.1589, 0.1983, 0.3584], ["O", "8c", 0.1912, 0.7032, 0.176]], "relaxed_in": "r²SCAN", "starting_structure": "a measured one from the Crystallography Open Database"}, "ground_state": {"method": "r²SCAN", "program": "dft", "energy_above_hull_meV_per_atom": 1, "magnetic_order": "none"}, "run_times": {"this_property": ["r²SCAN DFPT Raman tensors and χ⁽²⁾ with their ground state (48 atoms, 9 k-points, 36-point k-mesh for the density and further k-points of its own for the field's response): 3.5 min on 16 vCPUs (AMD EPYC)."]}}